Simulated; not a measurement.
{"formula": "Ca2Ni3PtSn4", "space_group": "P-4m2", "property": "relaxed structure and formation energy", "method": {"name": "r²SCAN", "program": "dft", "known_error": "On alloys and other crystals with few anions or none in our tests, it missed measured formation enthalpies by 0.05 eV per atom and volumes by 1.5% on average. Its competing phases and elements may have used any of our builds. Put on one zero, their energies agreed within 0.13 meV per atom in nine of ten, but about one magnetic run in fifty ended in another state."}, "notes": ["A learned potential took the relaxation's first steps, and DFT finished it. No distortion of lower symmetry was looked for, except any that an order of spins or orbitals brings, so the crystal may be unstable against one.", "The values with spin–orbit coupling rest on a further run, with no atom moved. All the others leave it out.", "The hull is built from a list of measured and predicted phases of these elements, in the same method. Most of those were relaxed by a learned potential and then loosely by DFT, which in a few left the potential's cell as it was.", "In our tests the cohesive energies of 22 transition metals missed by 0.4 eV per atom on average, and a compound carries its elements' errors in proportion.", "The states at the Fermi level are averaged over about 0.1 eV.", "A label such as Ni1 counts that element's sites, in the structure's order.", "The formation energy is relative to fcc Ca, ferromagnetic fcc Ni, fcc Pt and grey Sn.", "Our list of phases has no other structure of this formula, so none was compared.", "r²SCAN puts grey tin, the reference for Sn, about 0.1 eV per atom too far below white tin, the metal (against the real difference in Mehl et al., arXiv:2010.07168). So a metal's formation energy can be about 0.1 eV too high for each Sn atom, as our fit to measured intermetallics also finds, with a wide scatter. That changes its energy above the hull only where elemental Sn is a competing phase."], "values": {"formation_energy_eV_per_atom": -0.488, "energy_above_hull_meV_per_atom": 69, "cohesive_energy_eV_per_atom": 4.17, "band_gap_eV": 0.0, "states_at_fermi_level_per_eV_per_atom": 0.49, "unenhanced_sommerfeld_coefficient_mJ_per_K2_per_mol_of_atoms": 1.15, "density_g_per_cm3": 7.59, "volume_Å3_per_atom": 20.26, "magnetic_order": "none", "formation_energy_with_spin_orbit_eV_per_atom": -0.481, "band_gap_with_spin_orbit_eV": 0.0, "states_at_fermi_level_with_spin_orbit_per_eV_per_atom": 0.49, "dimensions_of_bonding": 3, "is_polar": false, "nearest_neighbours_Å": {"Ni–Sn": 2.49, "Pt–Sn": 2.62, "Ca–Sn": 3.32}, "neighbours": {"Ca": "8 Sn (4 at 3.32 and 4 at 3.45 Å), 6 Ni (2 at 3.38 and 4 at 3.39 Å) and 2 Pt at 3.38 Å [1 more Sn at 3.98 Å]", "Ni1": "4 Sn at 2.62 Å, 4 Pt at 3.11 Å and 4 Ca at 3.38 Å", "Ni2": "5 Sn (1 at 2.49 and 4 at 2.57 Å) and 4 Ca at 3.39 Å", "Pt": "4 Sn at 2.62 Å, 4 Ni at 3.11 Å and 4 Ca at 3.38 Å", "Sn1 and Sn2": "4 Ni at 2.57 Å, 4 Sn at 3.11 Å and 4 Ca at 3.45 Å [distorted cuboctahedron]", "Sn3": "3 Ni (1 at 2.49 and 2 at 2.62 Å), 2 Pt at 2.62 Å and 4 Ca at 3.32 Å [1 more Ca at 3.98 Å]"}, "lowest_mixture_of_other_formulas": [{"formula": "Ni3Sn2", "space_group": "Pnma", "share_of_atoms": 0.5, "formation_energy_eV_per_atom": -0.215, "structure_is_from": "the Materials Project"}, {"formula": "CaPtSn", "space_group": "Pnma", "share_of_atoms": 0.3, "formation_energy_eV_per_atom": -1.0, "structure_is_from": "the Materials Project"}, {"formula": "CaSn", "space_group": "Cmcm", "share_of_atoms": 0.2, "formation_energy_eV_per_atom": -0.75, "structure_is_from": "the Materials Project"}], "energy_above_that_mixture_meV_per_atom": 69}, "structure": {"cell": {"a": 4.405, "c": 10.44}, "sites": [["Ca", "2g", 0, 0.5, 0.2458], ["Ni", "1a", 0, 0, 0], ["Ni", "2g", 0, 0.5, 0.6264], ["Pt", "1b", 0.5, 0.5, 0], ["Sn", "1c", 0.5, 0.5, 0.5], ["Sn", "1d", 0, 0, 0.5], ["Sn", "2g", 0, 0.5, 0.8648]], "relaxed_in": "r²SCAN", "before_relaxation": {"source": "a calculated one from the Alexandria database", "space_group": "P-4m2", "cell": {"a": 4.424, "c": 10.642}, "sites": [["Ca", "2g", 0, 0.5, 0.2459], ["Ni", "1a", 0, 0, 0], ["Ni", "2g", 0, 0.5, 0.6284], ["Pt", "1b", 0.5, 0.5, 0], ["Sn", "1c", 0.5, 0.5, 0.5], ["Sn", "1d", 0, 0, 0.5], ["Sn", "2g", 0, 0.5, 0.8644]]}}, "notes_on_the_results": {"notes": ["No lower state came from starting with parallel or opposed spins."]}, "run_times": {"relaxation_and_ground_state": ["The learned potential PET-OMat, first guess at the structure, which DFT may not use (10 atoms): 10 s on 4 vCPUs (Intel Xeon).", "r²SCAN single point, 9 runs (10 atoms): from 16 s (200 k-points, light settings) to 40 s (192 k-points, spin-polarised, light settings) on 4 vCPUs, summing to 4.0 min.", "r²SCAN single point, 3 runs (20 atoms, spin-polarised, light settings): from 25 s (98 k-points) to 52 s (128 k-points) on 16 vCPUs, summing to 1.9 min.", "r²SCAN relaxation (10 atoms, 196 k-points, 6 steps): 13 s on 16 vCPUs (AMD EPYC).", "r²SCAN single point with band energies (10 atoms, 256 k-points, bands at 115 k-points): 21 s on 16 vCPUs (AMD EPYC).", "r²SCAN single point with density of states (10 atoms, 147 k-points, 1,176-point k-mesh for the density of states): 14 s on 16 vCPUs (AMD EPYC).", "r²SCAN+SOC single point with density of states (10 atoms, 147 k-points, 1,176-point k-mesh for the density of states): 46 s on 16 vCPUs (AMD EPYC).", "Together these used 72 vCPU-minutes."]}}